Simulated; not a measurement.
{"formula": "Mg2AsPO7", "space_group": "Cm", "property": "spin–orbit splittings at the band edges", "method": {"name": "r²SCAN with spin–orbit coupling", "program": "dft", "known_error": "In our tests on 11 semiconductors with no atom heavier than tellurium, r²SCAN's split-off energies were typically 5% under the measured ones (in Carrier and Wei, arXiv:cond-mat/0403409), while its gaps are usually too narrow, and its spin splittings have had only one test against measurement (Sakano et al., arXiv:1205.3005)."}, "notes": ["The bands, and so the gap, were made self-consistent with spin–orbit coupling, with no atom moved.", "Coordinates of k are in the reciprocal axes of the conventional cell.", "The remaining notes are on the crystal's structure and ground state.", "The gap in r²SCAN is typically 20 to 30% too narrow, by our tests."], "structure": {"cell": {"a": 6.47, "b": 8.403, "c": 4.658, "beta": 103.44}, "sites": [["Mg", "4b", 0, 0.1895, 0], ["As", "2a", 0.2641, 0, 0.6014], ["P", "2a", 0.7204, 0, 0.4131], ["O", "2a", 0.1172, 0, 0.2572], ["O", "2a", 0.5204, 0, 0.5487], ["O", "2a", 0.8999, 0, 0.6963], ["O", "4b", 0.2201, 0.35, 0.2286], ["O", "4b", 0.2612, 0.1672, 0.7937]], "relaxed_in": "r²SCAN", "starting_structure": "a calculated one from the Open Quantum Materials Database"}, "values": {"r²SCAN_gap_without_the_coupling_eV": 4.99, "r²SCAN_gap_with_the_coupling_eV": 4.99, "valence_top_at": "zone-boundary point k = (0, 0, 0.5)", "conduction_bottom_at": "Γ", "valence_spin_splitting_meV": 0, "valence_spin_splitting_coefficient_α_eV_Å": "under 0.05", "conduction_spin_splitting_meV": 0, "conduction_spin_splitting_coefficient_α_eV_Å": "under 0.05"}, "ground_state": {"method": "r²SCAN", "program": "dft", "energy_above_hull_meV_per_atom": 7, "magnetic_order": "none"}, "notes_on_the_results": {"notes": ["Without the coupling, neither edge is a threefold level that lies clear of the other bands, so no split-off energy is given.", "Spins at the valence edge: the band's two branches lie within 1 meV of each other. Near the zone-boundary point k = (0, 0, 0.5) they have no splitting that is linear in k, or one with a coefficient under 0.05 eV Å. The fit gives about 0.007, which is too small to be resolved here.", "Spins at the conduction edge: the band's two branches lie within 1 meV of each other. Near Γ they have no splitting that is linear in k, or one with a coefficient under 0.05 eV Å."]}, "run_times": {"this_property": ["r²SCAN+SOC single point with band energies (11 atoms, 80 k-points, with a search for the band edges over many further k-points): 26 s on 16 vCPUs (AMD EPYC)."]}}